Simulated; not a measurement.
{"formula": "LaZrIr", "space_group": "P4/nmm", "property": "orbital make-up of the electronic states", "method": {"name": "r²SCAN, with Löwdin's projections of the states", "program": "our DFT code", "known_error": "In our tests on 61 crystals, our DFT code and VASP agreed within 0.05 eV on a centre and 1 point on a share nine times in ten, but another choice of orbitals often changes a share by 10 to 60% of itself, and typically moves a centre by 0.1 eV, or by 0.3 for an early metal's d and 0.7 for a metal's p."}, "notes": ["Our DFT code projects the states on free atoms' orbitals, made orthogonal by Löwdin's method, and our own script averages over energy, so counts and shares are approximate.", "A shell's centre is the mean energy of the middle 80% of its filled states, over all its element's atoms, and its marks are the means around their 10% and 90% points. Its count includes its share of the bonds, so a formally empty shell has one too.", "Energies are from the Fermi level, and states are counted down to −12 eV, or −17 for La 5d and Zr 4d. A shell may have gaps between its marks, so its centre is a mean and needn't be a level. Weight in a distant band can pull a mark far out, and the centre too.", "Densities of states are of both spins, and are converged to about 5%, except beside narrow peaks and in dips. Those at the Fermi level are averaged over about 0.1 eV, so beside a steep edge they take in its tail.", "The rest of the states lies in shells that aren't named, such as most elements' outer s, or in no orbital, as between the atoms. Most metals' empty p shells aren't projected on, so their neighbours' counts and shares take in part of that weight.", "The d shell of La is wide enough to take in part of the neighbours' states, so its weight in the filled states and at the Fermi level can be too high.", "The f shell of La is empty in the free atom, so its count is mixed in from other states, and its weight in the filled states and at the Fermi level depends much on the projection.", "These states are calculated without spin–orbit coupling, which would split Ir 5d."], "structure": {"origin_choice": 2, "cell": {"a": 4.721, "c": 6.693}, "sites": [["La", "2c", 0.25, 0.25, 0.3776], ["Zr", "2a", 0.75, 0.25, 0], ["Ir", "2c", 0.25, 0.25, 0.8013]], "relaxed_in": "r²SCAN", "starting_structure": "a calculated one from the Open Quantum Materials Database"}, "values": {"filled_shells": {"La 5d": {"electrons_per_atom": 2.3, "centre_eV": -1.74, "lower_mark_eV": -4.0, "upper_mark_eV": -0.2}, "La 4f": {"electrons_per_atom": 0.2, "centre_eV": -1.91, "lower_mark_eV": -3.6, "upper_mark_eV": -0.1}, "Zr 4d": {"electrons_per_atom": 3.0, "centre_eV": -2.36, "lower_mark_eV": -4.0, "upper_mark_eV": -0.3}, "Ir 5d": {"electrons_per_atom": 7.9, "centre_eV": -2.97, "lower_mark_eV": -3.7, "upper_mark_eV": -2.2}}, "states_at_the_fermi_level_per_eV_per_atom": 1.1, "mean_states_per_eV_per_atom_in_ranges_from_the_fermi_level": {"−1.5 to 0 eV": 0.79, "−0.3 to 0 eV": 1.09, "0 to 0.3 eV": 0.83, "0 to 1.5 eV": 0.88}, "shares_at_the_fermi_level_percent": {"La 5d": 40, "Zr 4d": 28, "Ir 5d": 10, "La 4f": 3, "the rest": 18}, "states_at_the_fermi_level_per_eV_per_atom_of_its_element": {"La 5d": 1.33, "La 4f": 0.11, "Zr 4d": 0.94, "Ir 5d": 0.34}}, "ground_state": {"method": "r²SCAN", "program": "our DFT code", "energy_above_hull_meV_per_atom": 0, "magnetic_order": "none"}, "notes_on_the_results": {"notes": ["Within 1.5 eV of the Fermi level the density of states, per eV and atom and averaged over about 0.1 eV, is highest (1.87) at the upper end of that range. Within 1.5 eV of the Fermi level it is lowest (0.44) at −0.80 eV."]}, "run_times": {"this_property": ["Our DFT code, r²SCAN single point with density of states (6 atoms, 384 k-points, 1,960-point k-mesh for the density of states): 42 s on 4 vCPUs (AMD EPYC)."]}}